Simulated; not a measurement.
{"material": "amorphous SiO₂/largely crystalline HfO₂ with an oxide layer of 75% Al and 25% V", "family": "dipole layers between amorphous silica and largely crystalline hafnia", "design": {"dopant": "V", "codopant": "Al", "share": 75}, "added_cations_1e14_per_cm2": {"Al": 5.44, "V": 1.81}, "method": "Learned potentials made this structure. NEP89 quenched the two films, and PET-MAD relaxed them, and then, with every mass set to 25 u, melted the middle of the stack at 5000 K, held it at 3200 K for 4.5 ps, cooled it to 1400 K in 9 ps and then to 100 K, and relaxed it. r²SCAN at 500 eV (PAW, Γ point, dipole correction) then relaxed it for up to 12 steps, towards 0.12 eV/Å. Atoms tagged 0 stayed where the potentials put them, and those tagged 2 moved as one body. The undoped stacks' and crystalline oxides' values were calculated beforehand in the DFT code, with the same PAW files. A threshold shift is the vacuum step of a blank, which is the same stack with a layer of HfO₂, less this stack's.", "check_against_measurements": "This method missed its check: for six elements, differences between mean shifts were 0.32 V off, where 0.25 was allowed and predicting no change gives 0.44. That supports a large change's direction, and not its size. The other quantities are unchecked. Measured with Al alone, in other stacks: +40 mV for each 10¹⁴/cm² (Suarez-Segovia et al., IEEE Electron Device Letters), and +0.12 V for 0.56 nm of its oxide (Zheng et al., IEEE Transactions on Electron Devices, 2022). No measured shift was compared for V.", "limits": "There is no silicon channel, gate metal or fixed charge, and the layer was put at the interface by hand. The potentials have no explicit long-range electrostatics. PET-MAD's energies favour large dipoles more than r²SCAN's do, so it probably exaggerates differences between layers. The slab's free faces can set its gap. The melt's height is fixed by an assumed volume for each oxide, which the added thickness mostly repeats.", "note": "This is one small glass. Its step scatters from glass to glass by 0.6 to 1.2 V, depending on the layer, so only the mean of many is a prediction. A state's shares are as the DFT code divides it among the atoms, and another division would give other shares.", "zero_of_the_shifts": "The blank only adds HfO₂ to HfO₂, which should shift nothing, yet its vacuum step lies 0.26 ± 0.05 V from that of the stack with no layer, for an unknown cause. So the zero of these shifts is unsure by about that much, and those from the blank were mostly more negative than the measured ones.", "threshold_shift_of_all_cells_V": {"mean": 0.284, "standard_error": 0.077, "cells": 127, "mean_from_the_stack_with_no_layer": 0.555}, "r2SCAN": {"vacuum_step_hafnia_less_silica_eV": -0.992, "slab_gap_eV": 1.44, "highest_filled_state_shares": {"Si": 0.01, "O": 0.94, "Hf": 0.01, "Al": 0.03, "V": 0.01}, "lowest_empty_state_shares": {"Si": 0.01, "O": 0.23, "Hf": 0.02, "Al": 0.0, "V": 0.74}, "threshold_shift_V": 0.371, "largest_force_left_eV_per_angstrom": 0.119, "dopants": {"Al": {"effective_coordination_number": 4.13, "oxygen_bond_angstrom": 1.796, "share_of_its_oxygens_on_Si": 0.3, "share_of_its_oxygens_on_Hf": 0.65}, "V": {"effective_coordination_number": 4.06, "oxygen_bond_angstrom": 1.752, "share_of_its_oxygens_on_Si": 0.25, "share_of_its_oxygens_on_Hf": 0.62}}, "Si_O_Si_bridges": 40, "oxygens_on_one_Si": 16, "O_O_bonds": 0}, "structure_from_the_learned_potentials": {"cell_angstrom": [10.5, 10.5, 29.0], "elements": "Si O O Si Si O O O O Si O O O Si O Si O Si O O O O Si O Si Si Si Si O O Si O O O Si Si Si Si O O O O Si O O O Si O O O O O O O O Si O O O O O O O O O Si O Si O Si O Si O O O Hf O O Hf O Hf Hf Hf O O Hf Hf O Hf O O O Hf O Hf O O O O O Hf Hf O O Hf O Hf O O O O O O Hf Hf O O Hf O O O O O Hf O Hf O O O Hf O Hf O O O Hf Hf O O Hf O O O O Al Al Al V O O O O O O Al O O Al O Al V O O O O O", "tags": "0111101011101010110111000111001100110100100001010011111111011110001000012122112121212112222112111121222122111121111221221211222222122112121121211111111111111111111111", "positions_angstrom": [[6.169, 8.598, 8.558], [0.602, 0.086, 11.414], [10.024, 3.24, 9.604], [9.566, 10.188, 11.107], [5.565, 5.14, 15.818], [3.147, 6.063, 6.799], [3.629, 6.201, 10.847], [7.966, 6.501, 6.055], [5.467, 7.926, 9.879], [7.727, 5.529, 11.512], [1.505, 2.25, 16.37], [3.481, 0.656, 8.218], [4.93, 4.201, 14.643], [1.668, 5.991, 7.489], [6.233, 5.446, 10.817], [1.436, 3.488, 6.19], [0.152, 8.86, 13.737], [1.351, 1.286, 12.126], [7.749, 8.847, 8.749], [7.279, 2.396, 14.306], [5.081, 1.351, 10.223], [1.487, 7.573, 11.583], [9.06, 3.06, 6.535], [9.16, 4.525, 7.18], [2.323, 1.757, 8.406], [10.431, 3.904, 11.012], [3.85, 3.47, 13.665], [2.017, 6.381, 10.591], [2.502, 4.258, 5.176], [5.231, 5.897, 5.399], [8.753, 7.8, 9.538], [8.944, 4.41, 11.545], [0.892, 1.212, 8.928], [1.892, 6.64, 8.969], [5.178, 6.74, 10.987], [10.408, 1.903, 16.3], [6.396, 6.218, 6.543], [1.382, 8.012, 13.172], [6.425, 4.864, 7.48], [9.197, 1.808, 7.569], [7.636, 7.616, 14.79], [5.918, 7.503, 7.398], [6.14, 3.351, 6.903], [2.119, 2.193, 6.854], [5.834, 2.175, 7.972], [2.984, 2.792, 9.563], [3.899, 4.96, 5.826], [1.758, 7.927, 16.347], [10.445, 3.09, 5.595], [4.702, 3.563, 6.154], [10.336, 4.626, 14.244], [2.884, 1.174, 11.565], [1.043, 5.084, 10.912], [0.567, 2.699, 11.943], [2.437, 4.23, 13.623], [3.878, 2.241, 10.854], [4.305, 3.232, 12.092], [8.995, 0.802, 10.04], [7.493, 2.953, 6.02], [3.694, 2.062, 14.471], [8.294, 6.879, 10.813], [9.77, 8.813, 10.256], [1.717, 0.807, 13.63], [9.209, 6.753, 8.386], [0.376, 6.528, 6.568], [5.028, 0.92, 8.637], [8.754, 10.25, 12.476], [9.854, 1.72, 9.051], [5.696, 10.062, 8.137], [9.309, 6.097, 6.938], [1.32, 4.409, 7.549], [1.36, 5.103, 14.508], [7.31, 10.144, 22.006], [10.173, 6.402, 17.577], [2.056, 2.408, 23.771], [5.56, 3.78, 22.296], [1.596, 6.637, 14.006], [7.674, 5.852, 18.769], [3.812, 6.363, 23.399], [2.47, 8.831, 20.186], [2.06, 3.778, 22.298], [3.894, 8.164, 15.959], [9.059, 9.03, 22.299], [5.616, 9.118, 16.14], [5.563, 5.218, 23.822], [7.236, 2.081, 19.685], [9.039, 10.055, 18.552], [7.308, 7.618, 21.814], [0.312, 6.365, 23.399], [0.307, 7.617, 21.814], [9.06, 7.659, 23.772], [5.428, 1.027, 19.679], [8.377, 3.975, 14.514], [5.562, 10.468, 23.821], [2.174, 4.489, 17.928], [5.479, 7.341, 12.453], [7.201, 3.449, 18.2], [9.003, 3.582, 20.019], [2.057, 7.658, 23.774], [8.806, 8.773, 20.087], [2.059, 9.029, 22.3], [7.312, 6.365, 23.398], [3.805, 7.617, 21.815], [0.581, 9.185, 18.403], [0.31, 1.115, 23.396], [0.31, 10.142, 22.008], [0.218, 2.286, 19.726], [5.06, 5.07, 17.333], [1.81, 0.989, 19.836], [0.348, 3.843, 18.362], [0.306, 2.366, 21.812], [5.522, 3.55, 20.111], [3.573, 2.984, 17.958], [8.955, 4.492, 18.034], [7.182, 7.568, 19.698], [9.06, 10.468, 23.822], [3.803, 2.366, 21.813], [3.448, 1.603, 16.448], [0.312, 4.894, 22.009], [2.061, 10.467, 23.823], [2.579, 6.054, 18.957], [5.557, 2.41, 23.767], [5.577, 8.857, 19.995], [3.804, 7.35, 19.723], [2.063, 5.217, 23.824], [3.81, 1.116, 23.397], [9.057, 2.41, 23.768], [3.81, 4.893, 22.008], [5.558, 7.659, 23.77], [9.06, 3.78, 22.296], [10.037, 0.972, 15.066], [7.311, 1.116, 23.395], [3.809, 10.142, 22.009], [7.304, 8.663, 17.912], [3.464, 0.291, 18.145], [5.559, 9.03, 22.298], [3.661, 2.051, 19.769], [7.305, 2.369, 21.812], [9.093, 0.993, 20.031], [5.572, 10.084, 18.114], [9.061, 5.218, 23.822], [9.357, 3.246, 16.295], [7.311, 4.895, 22.006], [7.193, 4.952, 15.794], [9.355, 10.102, 14.143], [7.454, 8.767, 16.022], [6.036, 4.796, 18.848], [3.34, 0.023, 13.851], [7.43, 5.507, 13.143], [2.861, 8.848, 13.451], [5.441, 1.154, 16.423], [7.362, 0.613, 18.207], [1.915, 5.048, 16.051], [9.419, 8.864, 16.534], [2.066, 9.978, 18.991], [5.498, 6.249, 19.802], [3.191, 10.175, 15.574], [6.423, 0.938, 14.876], [5.05, 0.154, 13.745], [6.456, 6.913, 13.814], [0.268, 7.934, 17.136], [10.177, 1.226, 17.805], [2.122, 3.478, 20.136], [5.124, 6.628, 15.171], [7.74, 10.255, 15.067], [4.068, 8.245, 17.894]]}, "structure_after_r2SCAN": {"cell_angstrom": [10.5, 10.5, 29.0], "elements": "Si O O Si Si O O O O Si O O O Si O Si O Si O O O O Si O Si Si Si Si O O Si O O O Si Si Si Si O O O O Si O O O Si O O O O O O O O Si O O O O O O O O O Si O Si O Si O Si O O O Hf O O Hf O Hf Hf Hf O O Hf Hf O Hf O O O Hf O Hf O O O O O Hf Hf O O Hf O Hf O O O O O O Hf Hf O O Hf O O O O O Hf O Hf O O O Hf O Hf O O O Hf Hf O O Hf O O O O Al Al Al V O O O O O O Al O O Al O Al V O O O O O", "tags": "0111101011101010110111000111001100110100100001010011111111011110001000012122112121212112222112111121222122111121111221221211222222122112121121211111111111111111111111", "positions_angstrom": [[6.169, 8.598, 8.558], [0.583, 0.109, 11.34], [10.005, 3.246, 9.576], [9.556, 10.169, 11.037], [5.532, 5.16, 15.652], [3.147, 6.063, 6.799], [3.598, 6.156, 10.823], [7.966, 6.501, 6.055], [5.405, 7.942, 9.836], [7.679, 5.538, 11.405], [1.4, 2.28, 16.131], [3.481, 0.656, 8.218], [4.87, 4.204, 14.517], [1.668, 5.991, 7.489], [6.206, 5.464, 10.682], [1.436, 3.488, 6.19], [0.113, 8.862, 13.622], [1.292, 1.303, 12.095], [7.749, 8.847, 8.749], [7.175, 2.442, 14.05], [5.065, 1.325, 10.223], [1.46, 7.602, 11.478], [9.06, 3.06, 6.535], [9.16, 4.525, 7.18], [2.323, 1.757, 8.406], [10.39, 3.916, 10.984], [3.811, 3.512, 13.506], [1.994, 6.367, 10.568], [2.502, 4.258, 5.176], [5.231, 5.897, 5.399], [8.76, 7.808, 9.516], [8.884, 4.405, 11.485], [0.892, 1.212, 8.928], [1.892, 6.64, 8.969], [5.13, 6.732, 10.906], [10.308, 1.942, 16.054], [6.396, 6.218, 6.543], [1.341, 8.029, 13.057], [6.425, 4.864, 7.48], [9.197, 1.808, 7.569], [7.648, 7.677, 14.566], [5.918, 7.503, 7.398], [6.14, 3.351, 6.903], [2.119, 2.193, 6.854], [5.834, 2.175, 7.972], [2.971, 2.794, 9.548], [3.899, 4.96, 5.826], [1.685, 7.998, 16.097], [10.445, 3.09, 5.595], [4.702, 3.563, 6.154], [10.296, 4.633, 14.029], [2.868, 1.212, 11.597], [0.993, 5.094, 10.882], [0.512, 2.708, 11.911], [2.407, 4.277, 13.428], [3.871, 2.241, 10.819], [4.333, 3.294, 11.965], [8.971, 0.794, 9.999], [7.493, 2.953, 6.02], [3.607, 2.084, 14.241], [8.278, 6.907, 10.79], [9.811, 8.809, 10.183], [1.624, 0.77, 13.576], [9.209, 6.753, 8.386], [0.376, 6.528, 6.568], [5.028, 0.92, 8.637], [8.697, 10.174, 12.366], [9.854, 1.72, 9.051], [5.696, 10.062, 8.137], [9.309, 6.097, 6.938], [1.32, 4.409, 7.549], [1.311, 5.108, 14.328], [7.172, 10.201, 21.713], [10.034, 6.515, 17.241], [1.919, 2.465, 23.479], [5.423, 3.837, 22.004], [1.555, 6.647, 13.863], [7.556, 5.91, 18.517], [3.674, 6.42, 23.106], [2.342, 8.892, 19.893], [1.922, 3.835, 22.006], [3.824, 8.192, 15.677], [8.922, 9.087, 22.006], [5.532, 9.144, 15.85], [5.425, 5.275, 23.53], [7.113, 2.125, 19.408], [8.922, 10.109, 18.299], [7.171, 7.675, 21.522], [0.174, 6.422, 23.106], [0.17, 7.674, 21.522], [8.922, 7.716, 23.479], [5.301, 1.082, 19.378], [8.316, 3.974, 14.279], [5.424, 10.525, 23.529], [2.066, 4.521, 17.756], [5.432, 7.348, 12.354], [7.074, 3.498, 17.94], [8.859, 3.628, 19.736], [1.919, 7.715, 23.481], [8.684, 8.826, 19.813], [1.922, 9.086, 22.008], [7.174, 6.422, 23.105], [3.667, 7.674, 21.523], [0.45, 9.229, 18.121], [0.172, 1.172, 23.104], [0.172, 10.2, 21.716], [0.075, 2.349, 19.439], [4.973, 5.123, 17.139], [1.66, 1.039, 19.552], [0.201, 3.939, 18.1], [0.168, 2.423, 21.52], [5.404, 3.601, 19.849], [3.484, 3.029, 17.708], [8.806, 4.556, 17.746], [7.054, 7.626, 19.427], [8.922, 10.525, 23.53], [3.666, 2.423, 21.52], [3.343, 1.653, 16.216], [0.174, 4.951, 21.716], [1.923, 10.524, 23.53], [2.456, 6.139, 18.695], [5.42, 2.467, 23.475], [5.455, 8.922, 19.714], [3.693, 7.426, 19.439], [1.925, 5.274, 23.531], [3.673, 1.173, 23.104], [8.92, 2.467, 23.475], [3.673, 4.95, 21.716], [5.42, 7.716, 23.478], [8.923, 3.837, 22.004], [9.923, 1.03, 14.813], [7.173, 1.173, 23.102], [3.672, 10.199, 21.716], [7.2, 8.707, 17.64], [3.338, 0.341, 17.893], [5.422, 9.087, 22.005], [3.526, 2.062, 19.496], [7.168, 2.426, 21.519], [8.966, 1.043, 19.764], [5.456, 10.133, 17.839], [8.924, 5.275, 23.53], [9.254, 3.27, 16.048], [7.173, 4.952, 21.714], [7.164, 4.966, 15.617], [9.273, 10.063, 14.039], [7.356, 8.817, 15.787], [5.935, 4.854, 18.636], [3.29, 0.048, 13.644], [7.346, 5.507, 13.018], [2.839, 8.84, 13.31], [5.336, 1.2, 16.181], [7.247, 0.653, 17.942], [1.851, 5.048, 15.862], [9.331, 8.999, 16.211], [1.925, 10.033, 18.708], [5.377, 6.311, 19.563], [3.161, 10.209, 15.364], [6.328, 0.993, 14.646], [4.993, 0.205, 13.508], [6.431, 6.931, 13.682], [0.16, 8.021, 16.813], [10.062, 1.281, 17.554], [1.997, 3.531, 19.826], [5.116, 6.638, 14.988], [7.629, 10.321, 14.876], [3.973, 8.31, 17.607]]}, "run_times": ["melt and quench of 2 cells with the learned potential PET-MAD, 64 runs (166 atoms): 2,394 to 5,449 s each on 4 vCPUs (AMD EPYC, Intel Xeon).", "r²SCAN relaxation, 128 runs (166 atoms): 111 to 646 s each on 16 vCPUs (AMD EPYC, Intel Xeon).", "HSE06 single point, 4 runs (166 atoms): 408 to 1,117 s each on 16 vCPUs (AMD EPYC, Intel Xeon)."]}